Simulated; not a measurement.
{"formula": "Ni7Rh2Cu2", "space_group": "P-1", "property": "electric field gradients and quadrupole couplings", "method": {"name": "r²SCAN", "program": "our DFT code", "known_error": "In our tests on 74 crystals, none a known magnet or with a U, 83 quadrupole couplings lay typically 10% from the measured ones, but small ones can be far off, and in four salts with nearly degenerate d orbitals Fe's Mössbauer splittings were mostly 1.6 to 3 times too large."}, "notes": ["The gradients are for atoms at rest. Vzz is the tensor's principal value of largest size. A coupling is the size of eQVzz/h, for the isotope's tabulated quadrupole moment Q (Stone, IAEA, INDC(NDS)-0833, 2021). A site's number counts its element's sites in the structure's order.", "The gradient at Ni1, Ni2, Ni3 and Ni4 is less sure than the known error says. In our repeats of gradients over 0.3 × 10²¹ V/m² that passed our other checks, our DFT code's and VASP's sizes differed by over a quarter at 17 of 48 sites of Ni and 12 of 44 of Ir, against 4% of all others.", "The gradients are those of the magnetic state, whose order, uneven filling of the orbitals or slight distortion can give a site a gradient or an asymmetry that the structure's symmetry forbids. Where it makes a site's atoms differ, the largest is given. An NQR line leaves out the hyperfine field of that order, which would split it.", "The remaining notes are on the crystal's structure and ground state.", "r²SCAN can give a metal moments that are too large, or that the real one lacks, and can choose the wrong order."], "caution": "Some of these results are doubtful; see the notes after them.", "values": {"sites": {"Ni1": {"Vzz_1e21_V_per_m2": -1.86, "asymmetry": 0.43, "isotope": "61Ni", "quadrupole_coupling_size_MHz": 7.29, "highest_NQR_line_MHz": 3.76}, "Ni2": {"Vzz_1e21_V_per_m2": 1.91, "asymmetry": 0.83, "isotope": "61Ni", "quadrupole_coupling_size_MHz": 7.47, "highest_NQR_line_MHz": 4.15}, "Ni3": {"Vzz_1e21_V_per_m2": -1.45, "asymmetry": 0.34, "isotope": "61Ni", "quadrupole_coupling_size_MHz": 5.67, "highest_NQR_line_MHz": 2.89}, "Ni4": {"Vzz_1e21_V_per_m2": 1.92, "asymmetry": 0.82, "isotope": "61Ni", "quadrupole_coupling_size_MHz": 7.52, "highest_NQR_line_MHz": 4.16}, "Rh": {"Vzz_1e21_V_per_m2": -0.77, "asymmetry": 0.55}, "Cu": {"Vzz_1e21_V_per_m2": -0.5, "asymmetry": 0.52, "Vzz_axis": "at 68° to its shortest bond (to Ni)", "isotope": "63Cu", "quadrupole_coupling_size_MHz": 2.65, "highest_NQR_line_MHz": 1.38}}}, "structure": {"cell": {"a": 4.363, "b": 5.643, "c": 5.665, "alpha": 107.58, "beta": 97.09, "gamma": 104.81}, "sites": [["Ni", "1a", 0, 0, 0], ["Ni", "2i", 0.1816, 0.7357, 0.6423], ["Ni", "2i", 0.2736, 0.0853, 0.4563], ["Ni", "2i", 0.4582, 0.8276, 0.0951], ["Rh", "2i", 0.3638, 0.4513, 0.2707], ["Cu", "2i", 0.0849, 0.3564, 0.8133]], "relaxed_in": "r²SCAN", "starting_structure": "a calculated one from the Alexandria database"}, "ground_state": {"method": "r²SCAN", "program": "our DFT code", "energy_above_hull_meV_per_atom": 38, "magnetic_order": "ferromagnetic"}, "notes_on_the_results": {"notes": ["At Cu, a coarser mesh of k-points changes the gradient by 5%.", "By Löwdin's projections, Cu's d orbitals hold 9.72 electrons, and dxy + dx²−y² − (dxz + dyz)/2 − dz² is +0.01, with z along the axis of Vzz. These counts move charge from anions to cations, so they compare only between sites with like neighbours, and to about 0.03 electron. A positive imbalance makes Vzz more positive, but uneven p orbitals, which aren't counted, often outweigh it.", "At Ni1, Ni2, Ni3, Ni4 and Rh, a coarser mesh of k-points may change the gradient by up to a quarter, or by 0.04 × 10²¹ V/m² where it is small.", "Where the asymmetry is near 1, Vzz's sign and axis say little.", "The remaining notes are on the crystal's structure and ground state.", "The ground state leaves out spin–orbit coupling, which is strong on Rh, and can change or remove the moments, and with them the order and any gap."]}, "run_times": {"this_property": ["Our DFT code, r²SCAN single point with electric field gradients, 2 runs (11 atoms, spin-polarised): 2.4 min (768 k-points) and 4.1 min (1,650 k-points) on 16 vCPUs (AMD EPYC).", "Our DFT code, r²SCAN single point (11 atoms, 768 k-points, spin-polarised): 5.4 min on 16 vCPUs (Intel Xeon).", "Together these used 3.2 vCPU-hours."]}}